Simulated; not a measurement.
{"material": "amorphous Fe₆₈Nb₁₆Si₁₆", "nominal_atomic_percent": {"Fe": 68.0, "Nb": 16.0, "Si": 16.0}, "how_its_cells_were_made": "The learned potential PET-OMat-S 1.0 cooled 4 melts of about 100 atoms (starting temperature 1700 to 2200 K) at 18 to 24 K/ps, with its pressure corrected to DFT's, to 45% of their starting temperature, and then to 300 K in a few ps. VASP, in r²SCAN at one k-point, with collinear spin from a ferromagnetic start, then relaxed each glass's atoms and volume at 0 K. So fast a quench leaves more disorder than a real glass has, and the composition may really crystallise or unmix.", "cell": "Number 1 of 4. One cell's values scatter about the glass's.", "atoms_in_the_cell": {"Fe": 68, "Nb": 16, "Si": 16}, "structure": {"method": "A learned potential's quench, relaxed in r²SCAN by VASP.", "cubic_cell_side_angstrom": 10.869, "positions_angstrom": {"Fe": [[0.87, 5.63, 5.49], [9.45, 3.75, 6.65], [0.75, 2.0, 6.24], [5.5, 6.96, 7.8], [6.03, 9.35, 7.81], [10.36, 4.05, 4.37], [2.02, 1.68, 8.74], [1.79, 9.13, 5.97], [8.58, 10.61, 3.17], [7.29, 2.14, 3.13], [4.67, 8.77, 9.76], [5.6, 8.31, 1.32], [4.41, 4.7, 7.04], [8.11, 8.02, 1.89], [6.64, 10.67, 1.76], [9.9, 7.74, 9.07], [4.87, 3.97, 0.54], [6.03, 1.93, 10.27], [8.47, 9.72, 8.48], [7.38, 2.18, 6.15], [2.51, 10.45, 10.03], [2.48, 0.24, 6.86], [5.28, 0.79, 6.38], [0.28, 4.76, 1.06], [4.7, 6.52, 10.55], [9.97, 8.87, 6.73], [10.38, 6.43, 3.22], [6.73, 10.32, 10.16], [2.15, 7.13, 3.94], [8.64, 5.37, 10.51], [0.77, 6.07, 9.82], [7.8, 4.0, 4.51], [1.16, 7.41, 7.54], [2.23, 3.62, 5.06], [7.27, 3.42, 0.77], [5.66, 5.59, 5.14], [5.06, 1.79, 2.06], [10.79, 0.32, 2.23], [3.78, 3.51, 9.17], [10.38, 8.77, 2.63], [6.32, 7.77, 5.56], [0.84, 9.43, 0.62], [0.31, 0.87, 10.61], [1.26, 3.36, 10.21], [8.74, 6.06, 5.39], [0.87, 2.05, 3.73], [9.51, 2.55, 2.5], [8.09, 3.1, 8.71], [10.63, 2.26, 8.48], [9.35, 0.9, 7.06], [6.54, 9.05, 3.56], [8.94, 0.94, 9.56], [4.65, 10.75, 0.44], [9.68, 3.04, 0.05], [3.16, 6.38, 8.78], [5.69, 2.74, 7.79], [3.22, 8.9, 7.91], [6.61, 5.95, 1.03], [4.13, 6.06, 1.92], [5.85, 4.36, 2.74], [8.28, 1.23, 0.92], [8.24, 5.72, 8.18], [9.97, 7.11, 0.62], [8.73, 8.28, 4.39], [2.43, 0.54, 1.61], [3.39, 2.45, 6.85], [3.64, 5.25, 4.08], [4.39, 10.06, 2.76]], "Nb": [[5.08, 3.05, 4.91], [3.33, 6.84, 6.16], [10.79, 10.57, 4.99], [3.11, 1.06, 4.37], [8.69, 4.96, 2.23], [9.25, 9.73, 0.29], [1.58, 4.36, 7.62], [4.45, 0.51, 8.68], [6.18, 4.8, 9.38], [1.96, 9.43, 3.23], [7.24, 7.69, 9.92], [4.42, 9.5, 5.48], [0.4, 10.26, 8.32], [1.66, 6.99, 1.41], [7.59, 10.23, 5.8], [3.02, 3.38, 2.23]], "Si": [[5.83, 0.52, 4.08], [1.71, 8.22, 9.68], [1.37, 4.99, 3.26], [7.02, 6.56, 3.51], [0.74, 2.41, 1.45], [3.26, 8.93, 0.92], [2.77, 5.06, 10.85], [10.14, 4.43, 9.02], [4.54, 7.6, 3.7], [10.27, 6.09, 7.25], [7.07, 0.79, 8.11], [6.93, 4.49, 6.74], [9.3, 1.88, 4.79], [0.15, 7.86, 4.94], [7.92, 7.82, 7.23], [3.52, 1.89, 10.83]]}}, "density": {"method": "The volume that VASP's r²SCAN gave after the learned potential's quench.", "known_error": "Against 31 measured amorphous metals it was 3% high on average, and its root-mean-square error in a change was 9%.", "g_per_cm3": 7.41}}